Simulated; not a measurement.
{"property": "XPS core-level shifts at a defect", "host": "α-quartz SiO₂", "formula": "SiO2", "space_group": "P3_221", "defect": "Sn on a site of Si next to an interstitial Cu", "symbol": "Sn_Si–Cu_i(+1)", "charge": 1, "series": ["Core-level shifts of Sn in α-quartz SiO₂", "Core-level shifts of Cu in α-quartz SiO₂", "Core-level shifts of the host's atoms around a guest on a site of Si next to an interstitial Cu in α-quartz SiO₂"], "method": "Every value is calculated by DFT, and not measured, in the plane-wave PAW program VASP 6.6.1. The cell has 144 sites, on a lattice from r²SCAN in our DFT code, with one mean-value k-point, a cutoff of 410 eV, a finer grid for the density than usual and the PAW files Cu, O, Si_GW and Sn_d. The start is the lowest state of this charge in an earlier search of many sites, shapes and spins, in r²SCAN and HSE06. Its relaxation is in the meta-GGA r²SCAN, as a closed shell. That state's bonds, charges and core levels are used to choose at most three atoms, within 5.5 Å of the defect. On that structure, r²SCAN, the screened hybrid HSE06 and the GGA PBEsol give each one's binding energy as the difference of two total energies (ΔSCF), without and with a whole core hole. Its electron leaves the cell, the valence electrons relax, and the atoms and the other core electrons are held. The hole has no spin, and there is no spin–orbit coupling. Such an energy holds a constant of the PAW file, so only its shift is given, from a reference in the same supercell. Our own code aligns each cell with the perfect one by its far atoms' core levels, and takes out the potential of a charged defect's images, as Kumagai and Oba's point charges (Phys. Rev. B 89, 195205) in the crystal's calculated static permittivity. Bader charges are from critic2, with the smooth valence density summed in the whole density's basins, so they can differ from all-electron ones. The warm-ups start from neutral atoms' density, which in a charged cell draws a harmless warning from VASP's mixer (BRMIX).", "definitions": "A positive shift is to a higher binding energy. It's that between two peaks of one sample, with one Fermi level, in the limit of few defects. A defect that moves the Fermi level also moves all the peaks together, which isn't counted. A charged defect's own potential is counted, with no screening by free carriers or by a nearby defect of the other sign. The initial-state part is from the Kohn–Sham core level in the ground state, and the screening part is the rest, which is negative where the electrons screen the hole better than at the reference. The final state is the one that an SCF with a closed shell reached, and there are no satellites, widths or intensities. Few atoms lie beside a dilute defect, so a shift doesn't show that its peak could be seen. A small v is a vacancy.", "lab_check": "This method missed its lab check, whose mark was a mean miss of 25%. On 36 shifts of a host's atom with one or two known bonds changed, r²SCAN's mean miss was 0.63 eV, or 56% of the measured shifts' mean size (59% in HSE06 and 52% in PBEsol). Of the 34 that were measured at 0.3 eV or more, it gave 33 the right sign and 1 almost no shift, but it gave the smaller shift of Si–H in silicon the wrong sign. All are lines of O, C, Si, Ge or As, so no metal's line was checked, and none was measured at a lone defect in a bulk crystal. They are of the same bond at a surface, at an interface or in a film, where its strain, screening and charge differ. Our shift was too large in 13 of the 14 where our defect was charged (mostly O–H), and too small in 15 of the 22 where it was neutral. On 6 shifts between two forms of a guest, mostly in heavily doped or implanted samples, r²SCAN's mean miss was 2.55 eV (89%), with every sign right. Most of that miss is from two shifts in SiO₂ between forms of opposite charge, which it made about 2.5 times too large.", "known_error": "In our tests in r²SCAN, a cell about twice as large moved 35 shifts at 16 charged defects by a mean 0.02 eV (1.5% of their mean size) and at most 0.08, and 12 shifts at 6 neutral ones by a mean 0.04 eV (6%) and at most 0.15, at a deep defect in silicon. A cutoff of 600 eV with harder PAW files for the light elements moved 20 shifts by a mean 0.01 eV (0.7%). Like atoms' core levels in the perfect cells differ by up to 0.04 eV, and mostly by under 0.01, so a shift of under 0.1 eV means little. Searching 61 defects again, with three times the random moves, found a lower state at 7 of their 183 stable charges (4%).", "lines": [{"line": "Sn 3d", "atom": "Sn1", "which": "the defect's own Sn", "neighbours_in_r²SCAN": "4 O at 1.89 to 1.99 Å", "Bader_charge_in_r²SCAN_e": 2.54, "against": "the line of Sn_Si(0) in the same crystal", "shift_eV": {"r²SCAN": 1.09, "HSE06": 1.17, "PBEsol": 1.04}, "agreement_between_methods": "The three methods agree on the sign. They span 0.13 eV, or 12% of their mean size.", "parts_in_r²SCAN_eV": {"initial_state": 1.23, "screening": -0.14}, "alignment_and_images_included_in_r²SCAN_eV": 0.79, "reference_sites_in_r²SCAN": [{"neighbours": "4 O at 1.91 to 1.92 Å", "Bader_charge_e": 2.55}]}, {"line": "Cu 2p", "atom": "Cu2", "which": "the defect's own Cu", "neighbours_in_r²SCAN": "2 O at 1.89 to 1.92 Å", "Bader_charge_in_r²SCAN_e": 0.71, "against": "the line of Cu_i(+1) in the same crystal", "shift_eV": {"r²SCAN": -0.12, "HSE06": -0.13, "PBEsol": -0.12}, "agreement_between_methods": "The three methods agree on the sign. They span 0.01 eV, or 8% of their mean size.", "parts_in_r²SCAN_eV": {"initial_state": 0.03, "screening": -0.15}, "alignment_and_images_included_in_r²SCAN_eV": 0.06, "reference_sites_in_r²SCAN": [{"neighbours": "2 O at 1.91 to 1.92 Å", "Bader_charge_e": 0.72}]}, {"line": "O 1s", "atom": "O4", "which": "the O whose bonds the defect changes most, or one of several such, which is on or near a site of its own, 1.9 Å from the nearest part of the defect", "neighbours_in_r²SCAN": "1 Si at 1.65 Å, 1 Cu at 1.89 Å and 1 Sn at 1.99 Å", "Bader_charge_in_r²SCAN_e": -1.43, "against": "the line of O in the perfect crystal", "shift_eV": {"r²SCAN": 1.14, "HSE06": 1.15, "PBEsol": 1.18}, "agreement_between_methods": "The three methods agree on the sign. They span 0.04 eV, or 3% of their mean size.", "parts_in_r²SCAN_eV": {"initial_state": 1.89, "screening": -0.75}, "alignment_and_images_included_in_r²SCAN_eV": 0.88, "reference_sites_in_r²SCAN": [{"neighbours": "2 Si at 1.61 to 1.62 Å", "Bader_charge_e": -1.63}]}], "structure_in_r²SCAN": {"shape": "One Sn lies 0.39 Å from a 4-fold site of Si, with 4 O at 1.89 to 1.99 Å. One Cu lies between the sites, with 2 O at 1.89 to 1.92 Å. Those two atoms are 2.98 Å apart.", "largest_force_eV_per_Å": 0.03, "triplet_above_the_closed_shell_at_this_structure_and_k_point_eV": 3.53, "nearest_and_most_shifted_atoms": {"columns": "atom, x, y and z (Å from the defect's middle), Bader charge (e), and initial-state shift (eV; Cu 2p, O 1s, Si 2p and Sn 3d) from its own site in the perfect crystal, or for one of the defect's own atoms from its reference", "rows": ["Sn1 0.803 1.174 0.445 +2.54 +1.23", "Cu2 -0.803 -1.174 -0.445 +0.71 +0.03", "O3 2.557 1.407 1.114 -1.41 +1.03", "O4 0.801 -0.283 -0.911 -1.43 +1.89", "O5 0.120 2.737 -0.375 -1.42 +1.01", "O6 -2.455 -2.139 -0.301 -1.58 +2.06", "O7 -0.401 0.274 1.665 -1.44 +1.14", "O8 -0.488 -3.239 0.977 -1.63 +1.14", "O9 -2.437 -0.769 -2.530 -1.63 +1.10", "O10 0.824 -2.627 -2.033 -1.64 +0.98", "Si11 -1.955 -3.571 0.383 +3.25 +1.18", "Si12 1.799 -1.467 -1.478 +3.25 +0.95", "Si13 -3.443 -1.431 -1.446 +3.25 +1.18", "Si14 3.314 0.591 2.300 +3.25 +0.59", "Si15 -0.985 3.028 -1.527 +3.25 +0.63", "Si16 -1.899 0.577 2.216 +3.25 +0.69"]}, "references": {"Cu_i(+1)": "One Cu lies between the sites, with 2 O at 1.91 to 1.92 Å.", "Sn_Si(0)": "One Sn lies on a 4-fold site of Si, with 4 O at 1.91 to 1.92 Å."}, "primitive_cell_Å": ["4.9192 0.0000 0.0000", "-2.4596 4.2602 0.0000", "0.0000 0.0000 5.4160"], "supercell_matrix": [[-2, 1, 0], [-2, -3, 0], [2, 1, 2]], "nearest_image_Å": 13}, "run_times": ["r²SCAN relaxation in VASP, with core levels and a triplet's single point, 3 runs (144 to 145 atoms): 830 to 950 s each on 16 vCPUs (AMD EPYC, Intel Xeon).", "r²SCAN relaxation of the perfect cell in VASP, with core levels (144 atoms): 308 s on 16 vCPUs (AMD EPYC).", "r²SCAN single point in VASP, and its Bader charges in critic2, 4 runs (144 to 145 atoms): 322 to 444 s each on 16 vCPUs (AMD EPYC, Intel Xeon).", "r²SCAN single points without a core hole and with each, in VASP, from a semilocal warm-up, 4 runs (144 to 145 atoms): 477 to 934 s each on 16 vCPUs (AMD EPYC, Intel Xeon).", "HSE06 single point without a core hole, in VASP, from a semilocal warm-up, 4 runs (144 to 145 atoms): 655 to 724 s each on 16 vCPUs (AMD EPYC, Intel Xeon).", "HSE06 single point with a core hole, in VASP, from a semilocal warm-up, 6 runs (144 to 145 atoms): 619 to 1,021 s each on 16 vCPUs (AMD EPYC, Intel Xeon).", "PBEsol single points without a core hole and with each, in VASP, from a semilocal warm-up, 4 runs (144 to 145 atoms): 176 to 410 s each on 16 vCPUs (AMD EPYC).", "PBEsol single point without a core hole, in VASP, from a semilocal warm-up (144 atoms): 79 s on 16 vCPUs (Intel Xeon)."]}